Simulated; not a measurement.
{"defect": "Sn in place of Ga", "place": "4.1 Å into the amorphous InGaZnO₄ from interface 2, amorphous InGaZnO₄ over amorphous Al₂O₃", "stack": "amorphous Al₂O₃ on amorphous InGaZnO₄", "series": ["Sn on the Ga site of amorphous InGaZnO₄ in a stack of amorphous Al₂O₃ on amorphous InGaZnO₄, by its depth at interface 2, amorphous InGaZnO₄ over amorphous Al₂O₃"], "model": "The clean cell has 270 atoms and is 11.0 × 11.0 Å in the plane. It repeats 14 Å of amorphous InGaZnO₄ and 11 Å of amorphous Al₂O₃, with no vacuum. The periodic stack has 14 Å of amorphous InGaZnO₄ and 11 Å of amorphous Al₂O₃, with two abrupt interfaces and no hydrogen. Both glasses were melted and quenched together, with walls to keep their cations from mixing, on the learned potential NEP89, and then annealed on the learned potential PET-MAD, while a restraint kept the layers from polarising along the normal. This one was chosen from 8 that r²SCAN relaxed, by their energies, gaps, built-in fields and odd coordinations. r²SCAN aged it by keeping whichever of 630 local disturbances lowered it, and relaxed its atoms and its period at a fixed area. The disorder of so small a cell leaves a built-in field of about 0.4 V/nm in the amorphous InGaZnO₄, in r²SCAN. It is one model of many possible local structures.", "method": "Plane-wave PAW DFT in our DFT code, with waves that fade out about a cutoff of 510 eV and end at 561, the one k-point (¼, ¼, ¼) and 0.01 eV of Gaussian smearing. The meta-GGA r²SCAN and the screened hybrid HSE06 each relaxed all the atoms, at a fixed lattice. The learned potential PET-MAD, which knows no charge, relaxed 44 starts near this site and proposed 10 forms. Rough neutral single points, and then the relaxed states' orbitals, suggested which charges could be stable with the Fermi level between about -0.2 and 2.9 eV on HSE06's scale below. No charge past ±4 was tried, nor past ±2 in a cell that differs from the clean one only by an O atom or an added H. r²SCAN relaxed the likeliest forms, and some that were built by rule, with the charge +1 or 0. In each charge that it held, it also relaxed any new form among the lowest two that another learned potential found from those forms and 32 or more distortions. That search had two rounds, whose starts and forms are counted together, repeats included. The second had more and other distortions, and handed up to twice as many forms to r²SCAN. HSE06 relaxed the lowest of them and further starts, with the charge +1 or 0. Each charge's lowest state was then solved again, in every functional, with a free spin and a search for lower electronic states. A charge counts only if it stays at the defect. Its periodic images are removed by this study's own solution of Komsa and Pasquarello's model, with a Gaussian charge and a fitted dipole between layers of calculated permittivity, lined up at the far atoms. As a check, HSE06 relaxed each state again in a cell of twice the area, without that search. A layer's band edges are calculated apart, in the same functional on a k-mesh, and lined up by the potential at its inner atoms. They are the bulk material's, and lack a thin layer's confinement, though a monolayer's are those of the lone sheet. A crystal's have r²SCAN's shift from spin–orbit coupling, which nothing else has, and a glass's lie in the tails of its bands. No energy has vibrations or temperature.", "known_errors": "Against 10 measured levels of dangling bonds at Si and SiC under SiO₂, HSE06 was 0.58 eV off on average (28% of the gap). That failed our check, as it did no better between like cases than predicting no change. On Si its +1/0 levels were on average 0.31 eV too low (28%), and its 0/−1 levels 0.13 eV too high (12%). On SiC those of a C adatom over a second-layer C, which may not be the measured centre, were 2.01 eV too high (62%). Against 46 measured levels of main-group defects in bulk crystals, placed in the middle of such stacks' channels, HSE06 gave a value for 43, and was 0.13 eV off on average (7% of the gap). That missed our marks, but beat predicting no change between like cases. Against 24 measured levels of transition metals placed likewise, HSE06 was 0.18 eV off on average (13% of the gap). That passed our check. Against 9 measured levels in insulators, which are less surely assigned, HSE06 gave a value for 7, and was 0.54 eV off on average (8% of the insulator's calculated gap), mostly too low. That missed our marks, but beat predicting no change between like cases. Against 36 measured valence offsets at insulators, HSE06 was 0.73 eV off on average (36% of their size), mostly too low. That missed our marks, but beat predicting no change between like cases. HSE06's isotropic hyperfine couplings were a median of 22% from 9 measured ones. That missed our marks, but beat predicting no change between like cases. This stack's HSE06 barrier for holes from amorphous InGaZnO₄ into amorphous Al₂O₃, as a mean over its interfaces, is 1.21 eV (127%) under one laboratory's measurement, and has the opposite sign, so which side's band edge is the higher is probably wrong here. A 4×4 k-mesh moved r²SCAN's formation energies of seven defects by up to 0.03 eV (about 1%) in a stack on Si that is 12 Å wide, and a Si vacancy's by 0.18 eV (about 5%) in one of 11 Å. The search for forms had one round unless the method says two, and it can miss a lower one, above all in a glass. After one round, a harder search put some charge over 0.1 eV lower in r²SCAN in 18 of 70 random defects, by 0.55 eV on average (19% of those formation energies) and up to 1.3. After two, a third round did so in 8 of 50 others, by 0.47 eV on average (23% of those formation energies) and up to 1.0. A state with fewer than two unpaired electrons had our DFT code's light search for lower electronic states, and its standard one lowered none of 180 such states. In 139 defects, VASP's r²SCAN levels on the same structures differed by 0.02 eV on average (0.8% of the first layer's HSE06 gap).", "notes": ["None of the other charges that were tried gave HSE06 a deep level in that range. This cell can't show a shallow level.", "In HSE06 the valence band of amorphous Al₂O₃ reaches into the gap of amorphous InGaZnO₄, to 0.09 eV, so a level or a Fermi level under that lies in that band."], "conventions": "Edges, levels and orbitals count from each functional's own valence edge of amorphous InGaZnO₄, where that layer comes nearest to the defect. A formation energy has the Fermi level there, and exchanges atoms with grey Sn and α-Ga. A solid element has its r²SCAN structure, a dense k-mesh, and no spin unless it's Cr, Mn, Fe, Co or Ni. A hybrid's energy for a metal is a doubtful zero, as the program often warned there of an unstable state, and its search lowered Co and Ni by 0.1 to 0.3 eV an atom. Atoms keep their numbers in the clean stack. The near atoms' places count from the defect's centre, with z across the layers. Each is at its periodic image nearest that, so a bond may cross the cell's edge. An IAO charge is an atom's charge in our DFT code's intrinsic atomic orbitals.", "the_site_in_the_clean_stack_in_HSE06": {"atoms": [{"atom": "Ga4", "bonds_angstrom": ["O 1.878", "O 1.884", "O 1.931", "O 1.977", "O 1.982"], "iao_charge": 1.01}]}, "band_edges_eV": {"HSE06": {"amorphous InGaZnO₄": {"valence": 0.0, "conduction": 2.62}, "amorphous Al₂O₃": {"valence": 0.09, "conduction": 5.53}}, "HISS": {"amorphous InGaZnO₄": {"valence": 0.0, "conduction": 3.55}, "amorphous Al₂O₃": {"valence": 0.02, "conduction": 6.53}}, "TASK": {"amorphous InGaZnO₄": {"valence": 0.0, "conduction": 2.47}, "amorphous Al₂O₃": {"valence": -0.02, "conduction": 6.1}}, "r²SCAN": {"amorphous InGaZnO₄": {"valence": 0.0, "conduction": 1.51}, "amorphous Al₂O₃": {"valence": 0.06, "conduction": 4.43}}}, "lowest held charges as the Fermi level rises through the gap of amorphous InGaZnO₄": {"HSE06": ["+1"], "HISS": ["+1"], "TASK": ["+1"], "r²SCAN": ["+1"]}, "charge_states": [{"charge": "+1", "formation_energy_eV": {"HSE06": -1.23, "HISS": -1.64, "r²SCAN": -0.59}, "in_HSE06": {"net_spin_moment_mu_B": 0, "atoms": [{"atom": "Sn271", "bonds_angstrom": {"O87": 1.982, "O198": 1.984, "O127": 2.018, "O232": 2.037, "O227": 2.293, "O247": 2.31}, "iao_charge": 1.68}, {"atom": "In22", "bonds_angstrom": {"O231": 2.086, "O203": 2.096, "O64": 2.159, "O131": 2.183, "O77": 2.205}, "iao_charge": 1.25, "iao_charge_in_the_clean_stack": 1.23}, {"atom": "O65", "bonds_angstrom": {"Ga19": 1.817, "Zn46": 1.975, "In35": 2.271}, "bond_angles_degrees": [99.4, 124.5, 136.1], "iao_charge": -0.98, "iao_charge_in_the_clean_stack": -0.95}, {"atom": "In37", "bonds_angstrom": {"O203": 2.069, "O261": 2.07, "O242": 2.148, "O68": 2.22, "O218": 2.407}, "iao_charge": 1.18, "iao_charge_in_the_clean_stack": 1.18}, {"atom": "O100", "bonds_angstrom": {"Ga15": 1.808, "Zn57": 1.953, "Zn45": 2.016}, "bond_angles_degrees": [104.6, 109.1, 132.5], "iao_charge": -1.08, "iao_charge_in_the_clean_stack": -1.0}, {"atom": "In39", "bonds_angstrom": {"O102": 2.055, "O70": 2.094, "O218": 2.107, "O117": 2.192, "O261": 2.221}, "iao_charge": 1.24, "iao_charge_in_the_clean_stack": 1.25}, {"atom": "O72", "bonds_angstrom": {"Ga1": 1.854, "Ga2": 1.904}, "bond_angles_degrees": [115.9], "iao_charge": -0.8, "iao_charge_in_the_clean_stack": -0.8}, {"atom": "Zn57", "bonds_angstrom": {"O100": 1.953, "O140": 1.994, "O232": 2.014, "O242": 2.015}, "bond_angles_degrees": [87.1, 90.0, 93.7, 95.6, 157.1, 162.6], "iao_charge": 1.52, "iao_charge_in_the_clean_stack": 1.54}], "new_bonds_angstrom": {"In37–O218": 2.41, "In39–O117": 2.19, "O87–Sn271": 1.98, "O127–Sn271": 2.02, "O198–Sn271": 1.98, "O227–Sn271": 2.29, "O232–Sn271": 2.04, "O247–Sn271": 2.31}, "broken_bonds_angstrom": {"In22–O65": 2.94, "In37–O100": 3.18, "In39–O72": 3.27, "Zn57–O127": 2.65}, "largest_move_of_a_host_atom_angstrom": {"within 5 Å": 0.65, "beyond": 0.91}, "included_correction_for_periodic_images_eV": 0.03, "near_atoms_angstrom": {"Sn271": [0.0, 0.0, 0.0], "O87": [0.16, 1.94, -0.36], "O198": [-0.11, -0.34, -1.95], "O127": [-0.08, 0.07, 2.01], "O232": [0.67, -1.9, 0.3], "O227": [2.21, 0.32, 0.5], "O247": [-2.3, -0.21, 0.14], "Zn42": [2.03, 2.27, 0.19], "Zn57": [-0.71, -2.48, 1.64], "In23": [1.88, -0.79, 2.31], "Zn54": [-0.6, 1.78, 2.72], "Zn51": [-0.97, -1.95, -2.58], "Ga20": [-1.16, 3.22, -0.17], "Ga16": [1.99, -2.77, -0.65], "In26": [-0.99, 1.35, -3.05], "Zn45": [-3.0, -1.93, -0.59], "Zn48": [-3.46, 1.08, -1.2], "O100": [-1.84, -3.33, 0.29], "O140": [0.64, -2.36, 3.09], "O242": [-2.12, -2.45, 3.08], "Ga15": [-1.49, -4.52, -1.03], "O131": [-4.71, -2.77, -0.26], "O68": [0.11, -5.12, 2.67], "Ga1": [0.1, 4.4, 3.79], "Ga19": [4.95, -2.67, -1.52], "In37": [-1.98, -4.59, 3.21], "In35": [3.48, 5.12, -0.68], "O72": [-1.65, 4.18, 4.36], "O77": [-3.06, -5.32, -1.48], "O203": [-3.04, 5.37, 1.77], "In22": [-4.29, -4.84, 0.29], "O218": [-0.99, -3.84, 5.27], "O65": [4.77, -4.45, -1.88], "O64": [-5.25, -3.88, 1.96], "Ga2": [-1.88, 3.2, 5.97], "O231": [5.28, 4.64, 0.24], "O261": [-3.55, -4.48, 4.55], "Zn46": [-5.08, -4.57, -3.48], "O70": [-3.94, -2.99, 6.63], "In39": [-2.54, -4.53, 6.52], "O102": [-2.13, 4.58, 7.22], "O117": [-1.79, -3.76, 8.43]}}, "change of HSE06's formation energy in a cell of twice the area, eV": -0.09, "higher_forms_without_the_electronic_search": {"r²SCAN": [{"eV_higher": 0.05, "net_spin_moment_mu_B": 0, "new_bonds_angstrom": {"In39–O117": 2.28, "O87–Sn271": 1.98, "O127–Sn271": 2.04, "O198–Sn271": 2.0, "O227–Sn271": 2.27, "O232–Sn271": 2.04, "O247–Sn271": 2.25}, "broken_bonds_angstrom": {"In39–O72": 3.12, "Zn57–O127": 2.51}}, {"eV_higher": 0.13, "net_spin_moment_mu_B": 0, "new_bonds_angstrom": {"O87–Sn271": 1.98, "O127–Sn271": 2.05, "O198–Sn271": 2.0, "O227–Sn271": 2.26, "O232–Sn271": 2.04, "O247–Sn271": 2.25}, "broken_bonds_angstrom": {"Zn57–O127": 2.44}}]}}], "charges_tried_and_not_held": {"HSE06": {"0": "an electron lay in the stack's own empty states, wholly or in part"}, "r²SCAN": {"0": "an electron lay in the stack's own empty states, wholly or in part"}}, "agreement_of_the_functionals": {"formation_energies_of_one_sign": "1 of 1"}, "run_times": ["r²SCAN relaxation in our DFT code (270 atoms): 71 s on 16 vCPUs (AMD EPYC).", "search of the defect's forms with the learned potential PET-MAD, 2 runs (270 atoms): 199 to 369 s each on 16 vCPUs (AMD EPYC).", "r²SCAN single point with a search for lower states in our DFT code (270 atoms): 135 s on 16 vCPUs (AMD EPYC).", "r²SCAN rough single points on the proposed forms in our DFT code, 2 runs (270 atoms): 44 to 185 s each on 16 vCPUs (AMD EPYC 9755).", "r²SCAN relaxation in our DFT code, 7 runs (270 atoms): 13 to 20 s each on one H100.", "relaxations with a learned potential, and not DFT, 2 runs (270 atoms): 9 to 15 s each on one shared H100.", "r²SCAN single point with a search for lower states in our DFT code (270 atoms): 13 s on one H100.", "HSE06 relaxation in our DFT code (270 atoms): 19 s on one H200.", "HSE06 single point with a search for lower states in our DFT code (270 atoms): 35 s on one H200.", "HSE06 relaxation in our DFT code, 3 runs (270 to 540 atoms): 21 to 64 s each on one H100.", "HSE06 single point with a search for lower states in our DFT code (270 atoms): 39 s on one H100.", "HISS single point with a search for lower states in our DFT code, 2 runs (270 atoms): 62 to 63 s each on one H100.", "TASK single point with a search for lower states in our DFT code (270 atoms): 24 s on one H100.", "TASK single point with a search for lower states in our DFT code (270 atoms): 129 s on 16 vCPUs (AMD EPYC).", "HSE06 relaxation in our DFT code (540 atoms): 555 s on 60 vCPUs (Intel Xeon)."]}